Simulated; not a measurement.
{"formula": "BaZn3In2O7", "space_group": "P6_3mc", "property": "orbital make-up of the electronic states", "method": {"name": "r²SCAN, with Löwdin's projections of the states", "program": "our DFT code", "known_error": "In our tests on 61 crystals, our DFT code and VASP agreed within 0.05 eV on a centre and 1 point on a share nine times in ten, but another choice of orbitals often changes a share by 10 to 60% of itself, and typically moves a centre by 0.1 eV, or by 0.3 for an early metal's d and 0.7 for a metal's p."}, "notes": ["Our DFT code projects the states on free atoms' orbitals, made orthogonal by Löwdin's method, and our own script averages over energy, so counts and shares are approximate.", "A shell's centre is the mean energy of the middle 80% of its filled states, over all its element's atoms, and its marks are the means around their 10% and 90% points. Its count includes its share of the bonds, so a formally empty shell has one too.", "What a shell has below the lowest energy that is counted, as in the 2s bands of N, O and F, is left out, so its count can be short.", "In our tests against measurement (in arXiv:1505.05245 and arXiv:2007.11150), r²SCAN put the d states of Zn and Cd 1.6 to 3.2 eV too high.", "Energies are from the valence-band top, and states are counted down to −12 eV, or −17 for Ba 5p, Zn 3d and In 5s. A shell may have gaps between its marks, so its centre is a mean and needn't be a level. Weight in a distant band can pull a mark far out, and the centre too.", "The shares of the highest filled and the lowest empty state are means over any states that are degenerate with them. Those within 0.3 eV can differ, since a flatter band nearby can outweigh that state.", "The empty d shell of Ba is projected on for the shares, and not for the counts.", "The d shell of Ba is wide enough to take in part of the neighbours' states, so its weight in the filled states can be too high.", "These states are calculated without spin–orbit coupling, which would split Ba 5p and In 5p.", "The remaining notes are on the crystal's structure and ground state.", "The gap of an oxide of Zn, Cd, In or tetravalent Sn in r²SCAN is often half the real one."], "caution": "Some of these results are doubtful; see the notes after them.", "values": {"filled_shells": {"Ba 5p": {"electrons_per_atom": 5.9, "centre_eV": -11.6, "lower_mark_eV": -11.7, "upper_mark_eV": -11.5}, "Zn 3d": {"electrons_per_atom": 9.9, "centre_eV": -4.45, "lower_mark_eV": -5.5, "upper_mark_eV": -1.9}, "In 5s": {"electrons_per_atom": 0.5, "centre_eV": -5.06, "lower_mark_eV": -6.1, "upper_mark_eV": -2.7}, "In 5p": {"electrons_per_atom": 0.8, "centre_eV": -3.35, "lower_mark_eV": -5.6, "upper_mark_eV": -1.5}, "O 2p": {"electrons_per_atom": 5.2, "centre_eV": -2.33, "lower_mark_eV": -5.3, "upper_mark_eV": -0.5}}, "shares_within_0.3_eV_of_the_valence_band_top_percent": {"O 2p": 80, "Zn 3d": 17, "the rest": 2}, "shares_within_0.3_eV_of_the_conduction_band_bottom_percent": {"In 5s": 24, "O 2p": 10, "In 5p": 1, "Zn 3d": 1, "the rest": 65}, "shares_of_the_highest_filled_state_percent": {"O 2p": 80, "Zn 3d": 18, "the rest": 2}, "shares_of_the_lowest_empty_state_percent": {"In 5s": 25, "O 2p": 3, "the rest": 71}}, "structure": {"cell": {"a": 6.354, "c": 10.337}, "sites": [["Ba", "2b", "1/3", "2/3", 0], ["Zn", "6c", 0.1766, 0.8234, 0.3407], ["In", "2a", 0, 0, 0.0982], ["In", "2b", "1/3", "2/3", 0.6567], ["O", "2a", 0, 0, 0.2985], ["O", "6c", 0.1744, 0.8256, 0.5313], ["O", "6c", 0.4921, 0.5079, 0.7824]], "relaxed_in": "r²SCAN", "starting_structure": "a calculated one from the Open Quantum Materials Database"}, "ground_state": {"method": "r²SCAN", "program": "our DFT code", "energy_above_hull_meV_per_atom": 28, "magnetic_order": "none"}, "notes_on_the_results": {"notes": ["The highest energy at which Ba 5p holds most of the states is −11.45 eV, and the next band begins 5.05 eV above that.", "The rest of the states lies in shells that aren't named, such as most elements' outer s, or in no orbital, as between the atoms. At the conduction-band bottom it is so large that the named shells are a poor description. Most metals' empty p shells aren't projected on, so their neighbours' counts and shares take in part of that weight."]}, "run_times": {"this_property": ["Our DFT code, r²SCAN single point with density of states, 2 runs (26 atoms, 75 k-points, 600-point k-mesh for the density of states): 46 to 50 s each on 16 vCPUs (AMD EPYC).", "Of these, the runs added for the analysis of the shells (methods run: r²SCAN) used 13 vCPU-minutes.", "Of these, the runs added for the analysis of the band edges (methods run: r²SCAN) used 12 vCPU-minutes.", "A calculation may also rest on runs that weren't added for it."]}}